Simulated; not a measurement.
{"material": "amorphous Ge₂₄As₁₅S₃₂Te₂₉", "nominal_atomic_percent": {"As": 15.0, "Ge": 24.0, "S": 32.0, "Te": 29.0}, "how_its_cells_were_made": "A learned potential (a NEP) cooled 6 melts of about 100 atoms (starting temperature 1200 K) at 0.7 K/ps, under 0.3 GPa, and another, PET-MAD, annealed them. VASP, in r²SCAN+rVV10 without spin, then relaxed each glass's atoms and volume at 0 K. The melts were cooled under a load, which was chosen to bring six trial glasses near their measured densities. So fast a quench leaves more disorder than a real glass has, and the composition may really crystallise or unmix.", "cells": 6, "density": {"method": "The volume that VASP's r²SCAN+rVV10 gave after the learned potential's quench.", "known_error": "It was about 4% under the measured density in 32 chalcogenide glasses and films.", "g_per_cm3": 4.23}, "thermal_conductivity": {"method": "Calculated by the harmonic theory of Allen and Feldman, in r²SCAN+rVV10 without spin, by our plane-wave PAW DFT code. That relaxed each cell's atoms again at its volume, to 0.003 eV/Å, and found its force constants by perturbation theory, at 300 eV and Γ. They were interpolated to 4×4×4 wavevectors, with the long-ranged forces of the Born charges. Those forces are left out in cells 1 and 6, and the levels there are smeared by 0.05 eV. A mode's diffusivity sums its couplings to the others by the heat flux, and we gave that sum's delta function a Gaussian's standard deviation of 0.45 to 0.48 meV, which is four spacings of the lower half of the modes. The modes have Bose–Einstein statistics, and the structure is frozen at every temperature. Anharmonicity, the long free paths of sound waves, any electrons' heat and a film's interfaces are left out.", "known_error": "It usually reads low, and it failed its check on changes. For about 35 chalcogenide glasses and films at room temperature, it gave a median of about 0.75 of the measured value, and 0.6 to 1.15 for eight in ten. Most bulk selenides read about 0.7, as did Ge₂Sb₂Te₅, the best-measured film, while one laboratory's films and two Te-rich glasses mostly read high. It followed the changes among bulk Ge–Ga–Se glasses, but among like tellurides it did worse than assuming none. Other temperatures are unchecked, and many such glasses soften or crystallise below 600 K.", "numerical_tests": "In tests on about ten chalcogenide cells, another k-point moved the value at 300 K by up to 4%, and the recommended 500 eV by about 1% at most. Leaving out the Born charges' forces lowered it by 2 to 6%. VASP's force constants, with our own sum, gave 7% more in one cell. Twice the atoms moved GeSe₂'s by −1 ± 3%.", "at_300_k_w_per_m_k": 0.143, "its_standard_error_over_the_cells": 0.002, "by_cell_at_300_k_w_per_m_k": {"1": 0.136, "2": 0.142, "3": 0.144, "4": 0.14, "5": 0.147, "6": 0.148}, "thermal_diffusivity_at_300_k_mm2_per_s": 0.111, "by_temperature_w_per_m_k": {"100 K": 0.128, "150 K": 0.136, "200 K": 0.14, "250 K": 0.142, "300 K": 0.143, "400 K": 0.144, "500 K": 0.145, "600 K": 0.145}, "notes_on_the_results": {"cautions": ["Cell 1: Its response to a field was very uneven, or off by over 10% by the program's estimate, so it was run again without the field."]}}, "minimum_thermal_conductivity": {"method": "Cahill and Pohl's formula, for comparison, with the speeds of sound from Voigt's averages of VASP's r²SCAN+rVV10 elastic constants. For those a learned potential proposed how the ions follow a strain.", "known_error": "It reads high. For about 35 chalcogenides, the value at 300 K was a median 1.3 times the measured one, and 1.1 to 2.1 for eight in ten. Such cells' Young's moduli average about 14% under the measured ones, so the speeds are probably a little low.", "longitudinal_and_transverse_speeds_km_per_s": [2.53, 1.39], "at_300_k_w_per_m_k": 0.3, "at_high_temperature_w_per_m_k": 0.31}, "thermodynamics": {"method": "Our harmonic sums over the same r²SCAN+rVV10 modes of our DFT code, at constant volume.", "known_error": "They weren't checked against measurements. They leave out anharmonicity, expansion, the glass transition and the configurational entropy.", "heat_capacity_j_per_g_k": {"100 K": 0.211, "150 K": 0.257, "200 K": 0.282, "250 K": 0.296, "300 K": 0.305, "400 K": 0.315, "500 K": 0.319, "600 K": 0.322}, "vibrational_entropy_at_300_k_j_per_k_and_mole_of_atoms": 38.5, "zero_point_energy_mev_per_atom": 31.2}, "vibrations": {"method": "Our sums over the same harmonic r²SCAN+rVV10 modes and Allen–Feldman diffusivities of our DFT code, with the cells pooled. A participation ratio is 1 where all atoms share a mode's energy equally.", "known_error": "They weren't checked against measurements. In four cells of various glasses, VASP's wavenumbers agreed within about 5 cm⁻¹ (root mean square). So small a cell describes the lowest band poorly, and overstates a localised mode's participation ratio.", "columns": ["per cent of the modes", "their mean diffusivity in mm²/s", "per cent of the conductivity at 300 K", "their mean participation ratio at Γ", "per cent of the infrared intensity at Γ, by the Born charges of cells 2, 3, 4 and 5"], "by_wavenumber_per_cm": {"0 to 50": [14.4, 0.31, 43.4, 0.32, 1.5], "50 to 100": [23.2, 0.164, 36.6, 0.4, 4.2], "100 to 150": [15.6, 0.073, 10.8, 0.28, 8.1], "150 to 200": [13.8, 0.032, 4.1, 0.16, 8.4], "200 to 250": [9.9, 0.019, 1.7, 0.09, 8.2], "250 to 300": [2.9, 0.006, 0.2, 0.04, 5.3], "300 to 350": [7.2, 0.019, 1.0, 0.07, 27.2], "350 to 400": [10.5, 0.026, 2.0, 0.1, 31.3], "400 to 450": [2.3, 0.012, 0.2, 0.07, 5.7]}}, "dielectric_response": {"method": "Perturbation theory in r²SCAN+rVV10 by our DFT code, on one shifted k-point, with the ions' part from the harmonic modes at Γ. One soft mode can dominate that part in a cell, so these are medians over cells 2, 3, 4 and 5.", "known_error": "These weren't checked against measurements, and defect levels in a quenched cell's gap can inflate them. In 99 chalcogenide cells the electronic constant was a median 6% above that of a method in VASP, and the static one 9%. In cells 2, 4 and 5, the program warned that the k-points may be too few for this response.", "electronic_dielectric_constant": 9.06, "static_dielectric_constant": 13.3, "mean_born_charges_e": {"As": 0.86, "Ge": 2.37, "S": -1.66, "Te": -0.6}}, "run_times": ["r²SCAN+rVV10 relaxation, perturbation theory with a field and Allen–Feldman sums in our DFT code, 5 runs (96 to 101 atoms): 776 to 1,072 s each on 16 vCPUs (AMD EPYC).", "r²SCAN+rVV10 relaxation, perturbation theory and Allen–Feldman sums in our DFT code, 2 runs (96 to 101 atoms): 610 to 825 s each on 16 vCPUs (AMD EPYC)."]}